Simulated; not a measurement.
{"formula": "K3BiO3", "space_group": "I-43m", "property": "Bader charges", "method": {"name": "r²SCAN, with Bader's analysis of the density", "program": "our DFT code", "known_error": "In our tests on over 100 crystals, our DFT code's and VASP's mean charges of an element differed by 0.01 e in the median, and by about 0.3 e at most, in perchlorates, where our DFT code's match a calculation with all the electrons."}, "notes": ["A Bader charge is not an oxidation state: in a salt it's usually smaller, and in an alloy it also counts how the atoms share the space.", "Our own script averages the atoms' charges, and gives any maximum of the density on a bond between two like atoms of a non-metal or metalloid to those atoms.", "The values leave out spin–orbit coupling.", "The remaining notes are on the crystal's structure and ground state.", "With spin–orbit coupling a gap in r²SCAN is usually too narrow, so it needn't be nearer the real one than the gap without."], "caution": "The crystal's structure or ground state is in some doubt; see the notes after the results.", "structure": {"cell": {"a": 10.69}, "sites": [["K", "24g", 0.1217, 0.1217, 0.3944], ["Bi", "8c", 0.3522, 0.3522, 0.3522], ["O", "24g", 0.1321, 0.1321, 0.6592]], "relaxed_in": "r²SCAN", "starting_structure": "a calculated one from the Materials Project"}, "values": {"mean_charges_e": {"K": 0.82, "Bi": 1.49, "O": -1.32}, "mean_basin_volumes_Å3": {"K": 20.4, "Bi": 32.6, "O": 18.9}}, "ground_state": {"method": "r²SCAN", "program": "our DFT code", "energy_above_hull_meV_per_atom": 0, "magnetic_order": "none"}, "notes_on_the_results": {"notes": ["The remaining notes are on the crystal's structure and ground state.", "Learned potentials relaxed some other structures of this formula and put them higher, and DFT didn't calculate them, so one may still be lower.", "Without spin–orbit coupling, a wide gap in r²SCAN of an oxide of Bi is typically within about 10% of the measured edge of absorption."]}, "run_times": {"this_property": ["Our DFT code, r²SCAN single point with Bader charges (28 atoms, 4×4×4 k-mesh): 36 s on 4 vCPUs (AMD EPYC)."]}}